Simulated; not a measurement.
{"material": "I-42d SiO₂(100) on P4/mmm TiAl(101)", "what": "A dielectric film's permittivity, and the inverse capacitance of its ideal interface, calculated in r²SCAN+rVV10", "check_against_measurements": "The interface capacitance from this method failed its check against measurements, so it is only an ideal, abrupt interface's and shouldn't be taken for a real device's. On six measured capacitors it did worse than guessing, being about 60 m²/F too low for two of amorphous Al₂O₃, for which sapphire stood in, and from 7 too low to 9 too high for the others. The permittivities were far better than guessing, but also missed the bars that were set beforehand: the static one through a few crystals with soft modes, and the electronic one narrowly.", "cell": {"method": "Both lattices are from r²SCAN+rVV10 in VASP, and the electrode is strained to fit the film. This is the pair's smallest fit, whose faces needn't be those that would grow. The learned potential PET-MAD, with D3's dispersion, relaxed 32 placings and chose the endings and how the two lie. r²SCAN+rVV10 in our DFT code then relaxed the stack to 0.01 eV/Å, within any symmetry that it nearly had, and with the electrode's last 3 Å held where that potential left it. The DFT runs have no spin. It wasn't searched for unstable modes, and nothing tests whether the two would react.", "film": {"bulk_lattice_lengths_A": [4.886, 4.886, 7.298], "atoms": 108, "thickness_between_outer_atoms_A": 22.0, "plane_at_the_interface_before_relaxing": "2 O"}, "electrode": {"bulk_lattice_lengths_A": [2.806, 2.806, 4.061], "atoms": 50, "thickness_between_outer_atoms_A": 9.3, "plane_at_the_interface_before_relaxing": "5 Ti and 5 Al", "strain_in_the_plane": "+4.0% and −1.0%"}, "shortest_distance_across": "1.92 Å, from the electrode's Al to the film's O"}, "definitions": "The permittivity is along the film's normal. For a film of thickness t, 1/C per area is t/(ε ε₀) plus this one interface's inverse capacitance, and a capacitor's other interface adds its own. t counts from where the film would begin if all its atoms had the density of its middle, and each Å by which that plane is moved into the film adds 11.29/ε m²/F. A negative value only means that the film acts thinner than t. The added oxide thickness is the same quantity in Å of SiO₂. The electrode's imperfect screening is included. A small part of that, the Fermi level's rise within its bands, was worked out from its levels outside the program. Here t counts from 1.06 Å above the electrode's highest atom. Our DFT code's own output counts t from the input's dielectric_boundary, midway between the two sides, and lacks that small part, so it prints another value.", "with_relaxed_ions": {"method": "r²SCAN+rVV10, on 5×2 k-points with 0.15 eV of Gaussian smearing. A charged sheet over the film draws in 3×10¹² electrons per cm², and the values come from a straight line through the potential's change in the film. The ions relax in its field, at 0 K, with the film free along its normal and in shear but clamped in its plane. Constant forces cancel those that the first relaxation left.", "program": "Our DFT code (PAW, 500 eV)", "known_error": "The permittivity was a median of 4% from measurements at room temperature, on 39 crystals, but four of the five measured above 30 came out 18 to 110% too high. The inverse capacitance failed its check, and in trials on about 40 stacks a thicker film, a tighter relaxation or an electrode's finer k-mesh moved it by up to 0.8 m²/F, but for one that then fell into another structure.", "warnings": ["Some of these results are doubtful; see the notes after them."], "errors_from_the_lines_bend_and_any_leak_alone": {"permittivity": 0.06, "inverse_capacitance_m2_per_F": 0.5}, "static_permittivity": 3.8, "inverse_interface_capacitance_m2_per_F": -2.4, "added_oxide_thickness_A": -0.8, "notes_on_the_results": {"warnings": ["The gate stack's results may be inaccurate because the permittivity varies by 1.5% near the middle of the film. Use a thicker film of one material."]}}, "with_frozen_ions": {"method": "r²SCAN+rVV10, on 5×2 k-points with 0.15 eV of Gaussian smearing. A charged sheet over the film draws in 3×10¹² electrons per cm², and the values come from a straight line through the potential's change in the film. The ions are frozen.", "program": "Our DFT code (PAW, 500 eV)", "known_error": "The permittivity was 5% too high on average, against 36 measured crystals. This inverse capacitance wasn't compared with measurements. A k-mesh twice as fine moved it by up to 0.3 m²/F on ten electrodes. VASP repeated it within 0.5 on five of the six stacks that had a value in both codes.", "errors_from_the_lines_bend_and_any_leak_alone": {"permittivity": 0.007, "inverse_capacitance_m2_per_F": 0.2}, "electronic_permittivity": 2.19, "inverse_interface_capacitance_m2_per_F": -2.7, "added_oxide_thickness_A": -0.9}, "bulk_crystal": {"method": "The dielectric response of the film's bulk crystal in r²SCAN+rVV10, along the film's normal, at 0 K and in a fixed cell", "program": "our DFT code", "known_error": "Against measurements, the electronic value was 5% too high on average (41 crystals). The static one was a median of 5% off (43), but up to 60% too high where a mode is soft, and over three times too high in rutile.", "pressure_at_this_lattice_GPa": -0.3, "static_permittivity": 3.75, "electronic_permittivity": 2.2}, "structure": {"about": "As relaxed above. The first 108 atoms are the film's.", "cell_in_the_plane_A": [[4.886, 0.0], [0.0, 14.596]], "symbols": "O O Si Si O O O O Si Si O O O O Si Si O O O O Si Si O O O O Si Si O O O O Si Si O O O O Si Si O O O O Si Si O O O O Si Si O O O O Si Si O O O O Si Si O O O O Si Si O O O O Si Si O O O O Si Si O O O O Si Si O O O O Si Si O O O O Si Si O O O O Si Si O O Ti Al Ti Al Ti Al Ti Al Ti Al Ti Al Ti Al Ti Al Ti Al Ti Al Ti Al Ti Al Ti Al Ti Al Ti Al Ti Al Ti Al Ti Al Ti Al Ti Al Ti Al Ti Al Ti Al Ti Al Ti Al", "positions_A": "1.72 4.32 38.31; 3.74 6.19 37.68; 2.43 5.19 37.29; 4.81 14.12 36.79; 1.42 6.42 36.61; 4.40 0.75 35.89; 3.05 4.53 35.89; 1.32 2.58 35.25; 0.09 1.72 34.69; 2.52 3.55 34.75; 3.75 2.64 34.20; 1.95 4.42 33.50; 0.58 0.80 33.46; 3.72 6.26 32.81; 2.49 5.33 32.30; 4.94 7.16 32.26; 1.28 6.24 31.75; 4.43 0.78 31.00; 3.04 4.40 31.10; 1.28 2.61 30.30; 4.94 1.71 29.77; 2.51 3.54 29.84; 3.72 2.64 29.28; 2.01 4.54 28.67; 0.53 0.83 28.51; 3.88 6.20 27.81; 2.60 5.32 27.39; -0.06 -0.11 27.33; 1.44 6.29 26.82; 4.34 0.74 26.05; 3.02 4.26 26.25; 1.20 2.56 25.36; 4.85 1.66 24.82; 2.44 3.50 24.95; 3.63 2.60 24.32; 1.90 4.59 23.89; 0.46 0.75 23.59; 3.36 6.54 22.89; 2.24 5.43 22.56; 0.48 -0.36 22.43; 0.91 6.12 21.95; 4.92 0.27 21.02; 2.77 4.41 21.43; 0.64 2.86 20.89; 4.61 1.66 20.28; 2.14 3.28 20.48; 3.05 1.96 20.56; 2.15 3.84 18.96; 0.02 1.58 18.69; 4.11 5.55 18.32; 2.74 4.84 17.88; 0.04 0.37 17.58; 1.67 5.99 17.47; 2.88 4.05 16.44; 1.74 11.54 38.26; 3.74 13.46 37.69; 2.43 12.46 37.28; 4.83 6.85 36.78; 1.42 13.69 36.63; 4.42 8.10 35.91; 3.07 11.86 35.86; 1.33 9.91 35.21; 0.10 9.04 34.68; 2.54 10.87 34.72; 3.76 9.96 34.18; 1.97 11.74 33.47; 0.58 8.09 33.48; 3.74 13.56 32.77; 2.51 12.65 32.26; 4.96 -0.12 32.23; 1.30 13.57 31.72; 4.41 8.05 31.02; 3.05 11.71 31.06; 1.28 9.87 30.37; 4.95 8.98 29.81; 2.50 10.80 29.85; 3.72 9.90 29.30; 1.92 11.75 28.68; 0.61 8.10 28.57; 3.56 13.67 27.92; 2.39 12.66 27.44; 0.18 7.17 27.33; 1.12 13.47 26.87; 4.61 8.07 26.07; 2.98 11.72 26.28; 1.77 9.57 25.32; 5.22 8.97 24.88; 2.79 10.78 24.99; 4.23 10.19 24.59; 2.28 11.65 23.75; 0.49 8.12 23.52; 4.41 12.99 22.82; 2.93 12.44 22.50; -0.17 7.24 22.34; 1.99 13.71 22.20; 4.35 8.13 21.05; 3.01 11.43 21.24; 1.17 9.89 20.14; 4.83 8.94 19.73; 2.47 10.80 19.86; 3.61 9.87 19.21; 2.09 12.00 18.85; 0.36 7.92 18.56; 4.05 13.77 18.35; 2.64 13.17 17.90; 0.15 6.67 17.51; 1.60 14.39 17.67; 2.81 12.64 16.35; 3.40 14.26 6.11; 0.93 1.12 6.00; 1.79 14.26 8.36; 4.23 1.12 8.34; 0.19 14.27 10.65; 2.63 1.13 10.66; 3.48 14.26 12.98; 1.04 1.12 12.98; 1.77 14.23 15.27; 4.28 1.11 15.27; 3.40 2.58 6.11; 0.93 4.04 6.00; 1.79 2.58 8.36; 4.23 4.04 8.34; 0.18 2.58 10.65; 2.63 4.03 10.66; 3.49 2.59 12.99; 1.05 4.04 12.92; 1.83 2.68 15.20; 4.35 4.04 15.21; 3.40 5.50 6.11; 0.93 6.96 6.00; 1.79 5.50 8.36; 4.23 6.96 8.34; 0.18 5.49 10.64; 2.63 6.95 10.64; 3.50 5.50 12.97; 1.04 6.96 12.93; 1.77 5.51 15.22; 4.28 7.03 15.18; 3.40 8.42 6.11; 0.93 9.88 6.00; 1.79 8.42 8.36; 4.23 9.88 8.34; 0.18 8.41 10.64; 2.63 9.88 10.62; 3.47 8.43 12.91; 1.03 9.88 12.89; 1.88 8.49 15.11; 4.33 9.89 15.21; 3.40 11.34 6.11; 0.93 12.79 6.00; 1.79 11.34 8.36; 4.23 12.80 8.34; 0.19 11.34 10.61; 2.63 12.81 10.64; 3.49 11.34 12.89; 1.04 12.82 12.90; 1.81 11.35 15.10; 4.33 12.74 15.16"}, "run_times": ["structure search with the learned potential PET-MAD and D3 (158 atoms): 352 s on 16 vCPUs (AMD EPYC).", "r²SCAN+rVV10 relaxation of the stack in our DFT code (158 atoms): 544 s on 32 vCPUs (AMD EPYC).", "r²SCAN+rVV10 gating of the stack with frozen ions in our DFT code (158 atoms): 766 s on 16 vCPUs (AMD EPYC).", "r²SCAN+rVV10 gating of the stack with relaxed ions in our DFT code (158 atoms): 1,870 s on 32 vCPUs (AMD EPYC).", "r²SCAN+rVV10 dielectric response of the bulk crystal in our DFT code (6 atoms): 30 s on 16 vCPUs (AMD EPYC)."]}